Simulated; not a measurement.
{"formula": "KGeVS3", "space_group": "P2_1/m", "property": "magnetic ground state among collinear orders", "method": {"name": "r²SCAN", "program": "dft", "known_error": "On insulators without a U in our tests, it told rightly whether a magnet has a net moment or is an antiferromagnet in 124 of 135, missed measured ordered moments by 0.4 μB on average, and gave an order to 9 of 22 that really have none. Its competing phases and elements may have used any of our builds. Put on one zero, their energies agreed within 0.13 meV per atom in nine of ten, but about one magnetic run in fifty ended in another state."}, "notes": ["The moments are spins alone, and a site's is that within a sphere whose radius is about 0.4 of its atom's shortest bond.", "A label such as S2 counts that element's sites, in the structure's order."], "caution": "Some of these results are doubtful; see the notes after them.", "values": {"magnetic_order": "ferromagnetic", "kind_of_order_is_decided_in_this_method": false, "net_moment_μB_per_formula_unit": 2.0, "magnetisation_T": 0.17, "site_moments_μB": {"V": 1.73, "S2": -0.09}, "list_of_orders": [{"order": "parallel spins", "energy_meV_per_magnetic_atom": 0}, {"order": "spins opposed in none of the V–V pairs at 3.15 Å, all at 7.86 Å and none at 7.92 Å", "energy_meV_per_magnetic_atom": 0.1}, {"order": "spins opposed in none of the V–V pairs at 3.15 Å, all at 7.86 Å and all at 7.92 Å", "energy_meV_per_magnetic_atom": 5.0}, {"order": "spins opposed in none of the V–V pairs at 3.15 Å, none at 7.86 Å and all at 7.92 Å", "energy_meV_per_magnetic_atom": 5.0}, {"order": "spins opposed in all of the V–V pairs at 3.15 Å, all at 7.86 Å and all at 7.92 Å", "energy_meV_per_magnetic_atom": 193}]}, "structure": {"cell": {"a": 7.862, "b": 3.654, "c": 10.405, "beta": 113.61}, "sites": [["K", "2e", 0.1959, 0.25, 0.2499], ["Ge", "2e", 0.1485, 0.25, 0.5637], ["V", "2e", 0.6043, 0.25, 0.1314], ["S", "2e", 0.1546, 0.25, 0.7858], ["S", "2e", 0.6196, 0.25, 0.9135], ["S", "2e", 0.6329, 0.25, 0.3854]], "relaxed_in": "r²SCAN", "starting_structure": "a calculated one from the Open Quantum Materials Database"}, "ground_state": {"method": "r²SCAN", "program": "dft", "energy_above_hull_meV_per_atom": 53}, "notes_on_the_results": {"notes": ["By their coarse meshes of k-points, the list's energies can be several meV off.", "The magnetic order is undecided, since the lowest states are too close to rank with confidence. One of them has opposed spins and no net moment, and the values are for another.", "This is the lowest state found from 13 collinear starts. The list's distances and energies, per V, are from rougher runs with fewer k-points, on the structure relaxed from parallel spins. With the full k-points, and relaxed only where that promised a gain, the best other state lies 0.2 meV per V higher. The list leaves out further states, from +69 up.", "Calculated moments can open a gap as narrow as this crystal's in one that is really a metal, as r²SCAN's do in TaSe₂, though a real gap may also be wider."]}}